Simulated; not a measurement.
{"formula": "Zr5NbRh4", "space_group": "P4/mmm", "property": "plasma frequency and Fermi velocity", "method": {"name": "r²SCAN", "program": "The DFT code and BoltzTraP2 26.3.1", "known_error": "In our tests on 28 metals, its plasma frequencies missed the measured ones by 13% in the median and were mostly too high, most of all in the magnets Fe and FeSn, at 1.7 and 2.6 times the measured."}, "notes": ["BoltzTraP2 interpolated the bands from 1834 irreducible k-points. The sums over the Fermi surface are at 300 K, without spin–orbit coupling. The plasma frequency is Drude's, unscreened. All electrons are taken to have one mean free path λ, which isn't calculated. Correlations that make electrons heavier are left out."], "values": {"plasma_frequency_eV": 4.43, "rms_fermi_velocity_1e5_m_per_s": 4.13, "resistivity_times_mean_free_path_1e-16_ohm_m2": 11.0, "lowest_plasma_frequency_eV": 2.51, "highest_plasma_frequency_eV": 5.12, "resistivity_times_mean_free_path_along_best_axis_1e-16_ohm_m2": 8.29, "resistivity_times_mean_free_path_along_worst_axis_1e-16_ohm_m2": 31.6}, "structure": {"cell": {"a": 3.336, "c": 16.301}, "sites": [["Zr", "1a", 0, 0, 0], ["Zr", "2g", 0, 0, 0.1954], ["Zr", "2g", 0, 0, 0.3928], ["Nb", "1d", 0.5, 0.5, 0.5], ["Rh", "2h", 0.5, 0.5, 0.0974], ["Rh", "2h", 0.5, 0.5, 0.2884]], "relaxed_in": "r²SCAN", "starting_structure": "a calculated one from the Alexandria database"}, "ground_state": {"method": "r²SCAN", "program": "dft", "energy_above_hull_meV_per_atom": 56, "magnetic_order": "none"}, "notes_on_the_results": {"notes": ["The plasma frequency is 5.12 eV in the ab plane and 2.51 along c, with a root mean square of 4.43. On their own k-mesh, these sums have 0.80 states per eV and atom at the Fermi level.", "The resistivity times λ is 8.29 × 10⁻¹⁶ Ω m² in the ab plane and 31.6 along c, with a harmonic mean of 11.0."]}, "run_times": {"this_property": ["r²SCAN single point with band energies (10 atoms, 288 k-points, bands at 56 k-points): 20 s on 4 vCPUs (AMD EPYC).", "r²SCAN single point with band energies, 9 runs (10 atoms, 288 k-points): from 11 s (bands at 128 k-points) to 25 s (bands at 917 k-points) on 16 vCPUs (AMD EPYC), summing to 2.9 min.", "BoltzTraP2, band interpolation and Boltzmann transport, 5 runs (10 atoms, 10 bands): from 4 s (56 irreducible k-points) to 34 s (1,834 irreducible k-points) on 4 vCPUs (AMD EPYC), summing to 58 s.", "Together these used 52 vCPU-minutes."]}}